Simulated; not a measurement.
{"step": "Pt(CH3)2(CO)2* → Pt(CH3)(CO)2* + CH3*", "covered_by": "H*, 4 in the cell, or 2.5 a nm²", "face": "PtSi(011)", "about": "Part of a network of reactions for the thermal atomic layer deposition of PtSi on itself. The slab was cut from the crystal at rev-vdW-DF2's lattice (a = 5.657, b = 3.626, c = 5.967 Å), and is 8.2 Å thick, with its lowest 50% of atoms held and Si outermost. In rev-vdW-DF2 it had the lowest surface energy of 37 endings of 9 low-index faces that aren't polar, each in its smallest cell, at chemical potentials midway between those of the film's equilibria with its two neighbouring solids. In rev-vdW-DF2's tests of this slab with Cl, CO and an adatom, a finer k-mesh than the energies' moved an energy of adsorption by up to 0.02 eV (1.4%), and more held layers by 0.11 eV (9.7%), where the percentages are of those energies' mean size.", "method": "Plane-wave PAW DFT in our DFT code. rev-vdW-DF2 made the structures and vibrations, from starts that learned potentials proposed, and r²SCAN+rVV10, optB88-vdW and RPBE are single points on those structures. optB88-vdW is close kin to rev-vdW-DF2, so their agreement shows little. RPBE has no dispersion, so it binds large fragments too weakly, to the slab and to each other. A star marks what is adsorbed. Energies are electronic, with no zero-point energy unless they say so. PET-MAD ran with D3 dispersion. The slab is Pt48Si48, with its lowest 48 atoms held, in a cell of 1.58 nm² by 25 Å, with a dipole correction. Its k-mesh is 2×2 shifted for structures and 2×2 shifted for energies, which are extrapolated from a Gaussian smearing of 0.2 eV. Each energy had a search for lower electronic states. rev-vdW-DF2's also tested for a magnet, and the other methods have spin only where it found one. In a bond or a structure the slab's atoms are marked (s) and the layer's (l), and z is from the slab's highest atom under the layer alone. Atoms count as bonded within 1.22 times the sum of their covalent radii plus 0.1 Å, and hollows of different stacking aren't told apart. Wavenumbers are with the slab held still, so by the reduced mass the stretch of a bond to one of its atoms is too low, by up to about half where that atom is much the lighter. The layer is held still too, so the stretch of a heavy atom's bond to one of its light atoms can be several times too low. The layer's copies are spectators, and whatever the equation names is added to them. Every structure has that same count, which stay whole on the slab but are arranged anew, and its energy is taken against the layer alone, as its own search arranged it, which needn't be the lowest way. What is added can squeeze the spectators into the rest of a small cell, which can cost more than on a wide face at this coverage. Only a metal atom that is added, bare or in a complex, may bond to spectators, and not if one of its ligands is their like. Any other bond to one counts as another species, and so as another step. Whether such a layer would form, or last at a process's temperature, isn't tested here. Each reactant and product is at its lowest found, in a cell of its own with the whole layer. But Pt(CH3)2(CO)2* was sought by landing the free molecule, so a lower form may lie behind a barrier. A path may pass through such a form, and the values still count from the given one.", "the_layer_alone_in_rev-vdW-DF2": {"copies_by_their_bonds": {"H to 1 Si": 4}}, "search": "The learned potential PET-MAD began 18 scans and 40 guesses with the bonds half made, tried tops in 80 further arrangements of the spectators, and refined the lowest. DFT tried 2 of its lowest paths, and a lower one may exist. Moves between sites, of the spectators too, are taken to be faster than the step.", "known_errors": ["Against 15 barriers of small molecules on Ru, Rh, Ir and NiAl, derived from measurements (three are those of functionals that match molecular beams, one of them RPBE), the mean absolute error was 0.41 eV (46% of the mean size) in rev-vdW-DF2, 0.50 (55%) in r²SCAN+rVV10, 0.35 (39%) in optB88-vdW and 0.16 (18%) in RPBE. On average rev-vdW-DF2 put the 7 from the gas 0.56 eV (77%) too low, the 5 splittings on the surface 0.29 eV (31%) too low and the 3 recombinations 0.28 eV (22%) too high. In rev-vdW-DF2, 29 differences between them of over 0.2 eV (0.87 on average) were 58% off, and 86% had the right sign. So rev-vdW-DF2 missed our pass mark (0.2 eV and 25%, with differences under 50% off and 85% right in sign). RPBE met it. Trends between faces are barely tested. No measured case had a halogen, a precursor or a large ligand, or was on Mo or a silicide.", "In all 26 whole reactions that were checked against tabulated enthalpies (of metal halides, carbonyls and RuO₄), all four methods put the way from the gaseous precursor to the film too far uphill, by a mean 1.6 to 1.9 eV a molecule (47% to 57% of the mean size). Their spread doesn't show this error, and how it's shared among the steps is unknown.", "That check is of clean faces. Among spectators only two values were checked, water's binding among O on Ru and CO's barrier to burning among O on Rh (with 0.44 of a layer, against the measured 0.5), and the mean absolute error was 0.18 eV (20% of the mean size) in rev-vdW-DF2, 0.33 (37%) in r²SCAN+rVV10, 0.18 (21%) in optB88-vdW and 0.27 (30%) in RPBE. These are too few for a pass.", "A lower arrangement may exist. A fragment that is no step's reactant has seldom had such a start.", "Of 161 random states and tops on covered faces, a search twice as long from another seed found one lower by over 0.1 eV for 29 (18%), by 1.12 eV at most, and only a higher one for 25. It found one for 1 of the 2 that had none.", "In 14 random cases with no spin in the narrower cells, VASP's r²SCAN+rVV10 gave the saddles' heights over their two ends within 0.008 eV of this program's on average (1.0% of their mean size), and 0.04 eV at worst."], "outcome": "The top is a saddle that was converged on DFT's forces, with a negative curvature along its mode. DFT relaxations from its two sides gave the structures before and after it. Those could stop at 0.05 eV/Å, so either may be a shelf and no true minimum.", "top_above_the_reactants_eV": {"covered": {"rev-vdW-DF2": 0.17, "r²SCAN+rVV10": 0.11, "optB88-vdW": 0.23, "RPBE": 0.37, "range": "0.26 eV, 118% of their mean size (0.12 eV without RPBE)"}, "clean": {"rev-vdW-DF2": 0.29, "r²SCAN+rVV10": 0.26, "optB88-vdW": 0.35, "RPBE": 0.44}}, "top_above_the_free_molecule_eV": {"covered": {"rev-vdW-DF2": -1.16, "r²SCAN+rVV10": -1.49, "optB88-vdW": -1.2, "RPBE": 0.17, "range": "1.66 eV, 165% of their mean size (0.33 eV without RPBE)", "signs": "differ, but only by RPBE's"}, "clean": {"rev-vdW-DF2": -1.05, "r²SCAN+rVV10": -1.38, "optB88-vdW": -1.09, "RPBE": 0.24}}, "rise_of_the_top_from_the_clean_face_eV": {"rev-vdW-DF2": -0.11, "r²SCAN+rVV10": -0.11, "optB88-vdW": -0.11, "RPBE": -0.07, "range": "0.04 eV, of values near zero (0.00 eV without RPBE)", "signs": "agree"}, "entrance": "PET-MAD pressed the molecule through the layer onto the slab and lifted it off in several ways, and DFT relaxed only the highest point of the lowest one or two, with the height of its centre held and springs that keep its bonds from stretching far, which can raise it. A point whose layer then moved by over 0.8 Å is passed over, so the easiest way in may be lower. It lay 3.2 Å from the slab, and at -0.68 eV against the free molecule in rev-vdW-DF2. So no clear barrier over the gas was seen, but the potential may hide one further in. In rev-vdW-DF2 it takes 0.6 eV/Å to hold it there, so it's on a steep slope, and the top lies elsewhere.", "rates": {"about": "By transition-state theory, at kT/h over the highest in free energy of the top and the two sides, with no tunnelling, diffusion or count of equivalent paths. Where two fragments meet, a constant is per site, and is to be multiplied by both coverages. The adsorbate's atoms vibrate harmonically on a rigid slab, with imaginary modes and those under 50 cm⁻¹ raised to that, which understates the entropy of what is loosely bound. They leave out the layer's own vibrations and the entropy of its arrangements. The products apart have no energy here, so no rise to them is counted.", "°C": [200, 300, 400], "forward": {"rev-vdW-DF2_zero_point_change_to_the_top_eV": -0.03, "rev-vdW-DF2_prefactor_over_the_top_at_300_°C_per_s": "1.1e+12", "log10_rate_constant_per_s": {"rev-vdW-DF2": [10.6, 10.8, 11.0], "r²SCAN+rVV10": [11.2, 11.3, 11.5], "optB88-vdW": [9.9, 10.3, 10.6], "RPBE": [8.4, 9.1, 9.5], "range": [2.8, 2.2, 2.0], "range_without_RPBE": [1.3, 1.0, 0.9]}}, "from_the_gas": {"about": "Of an ideal gas that is trapped at every collision, and then either leaves or takes this step, on 15 sites a nm². It assumes a free way to where the path begins, which may be a ready hole in the layer, so the real chance may be orders of magnitude lower.", "collisions_per_site_and_s_at_10_Pa": [4800.0, 4400.0, 4000.0], "log10_chance_per_collision_if_the_way_in_is_free": {"rev-vdW-DF2": [0.0, 0.0, 0.0], "r²SCAN+rVV10": [0.0, 0.0, 0.0], "optB88-vdW": [0.0, 0.0, 0.0], "RPBE": [-7.9, -7.4, -7.1], "range": [7.9, 7.4, 7.1], "range_without_RPBE": [0.0, 0.0, 0.0]}}}, "in_rev-vdW-DF2": {"apart": {"Pt(CH3)2(CO)2*": "Pt to 1 Si; C to 1 Si"}, "along_the_path": {"before": {"eV_against_the_top_on_the_structures_mesh": -0.11, "parting_Pt1–C6_Å": 2.19, "bonded": "Pt to 1 Si; C to 1 Si"}, "top": {"eV_against_the_top_on_the_structures_mesh": 0.0, "parting_Pt1–C6_Å": 2.38, "bonded": "Pt to 1 Pt and 1 Si; C to 1 Si (×2)"}, "after": {"eV_against_the_top_on_the_structures_mesh": -1.34, "parting_Pt1–C6_Å": 4.31, "bonded": "Pt to 2 Pt and 1 Si; C to 1 Si (×2)"}}, "at_the_top": {"bonds_to_the_slab_Å": {"Pt1–Si(s)": [2.56], "Pt1–Pt(s)": [2.98], "C6–Si(s)": [2.07], "C12–Si(s)": [1.97]}, "own_bonds_Å": {"Pt1–C2": 2.1, "Pt1–C6": 2.38, "Pt1–C10": 1.95, "C10–O11": 1.15, "Pt1–C12": 2.11, "C12–O13": 1.2}, "bader_charge_e": -1.03, "bader_charges_e": {"Pt1": 0.25, "C2": -0.13, "C6": -0.59, "C10": 1.03, "O11": -1.1, "C12": 0.36, "O13": -1.07}, "work_function_eV": {"the_layer_alone": 4.96, "with_it": 4.83}, "wavenumbers_cm-1": "24i 33 52 57 68 82 112 125 144 171 221 226 233 287 344 370 382 391 482 516 579 614 751 779 850 1184 1199 1361 1377 1385 1411 1706 2025 2851 2926 2975 3017 3037 3056", "to_the_nearest_spectators_Å": ["O11–H(l) 2.98", "H5–H(l) 3.21", "H7–H(l) 3.68"], "structure_Å": "Pt1 0.00 0.00 1.93; C2 -1.85 -0.91 2.35; H3 -2.67 -0.24 2.09; H4 -1.84 -1.10 3.44; H5 -1.97 -1.85 1.81; C6 2.25 0.76 2.05; H7 3.10 0.07 1.94; H8 2.58 1.81 2.05; H9 1.83 0.56 3.06; C10 -0.78 1.72 2.44; O11 -1.33 2.59 2.94; C12 0.68 -2.00 1.85; O13 1.13 -2.55 2.81; Pt(s) -0.40 -0.45 -0.99; Si(s) 1.62 0.70 0.09; Si(s) 0.43 -2.58 -0.02; H(l) -3.56 3.87 1.43; H(l) -2.42 -5.00 1.43; H(l) 6.10 -2.01 1.42"}}, "doubts": ["Some of these results are doubtful; see the notes after them."], "notes_on_the_results": {"doubts": ["On PET-MAD 6 of 56 starts of Pt(CH3)2(CO)2* broke up, so it may split where it reaches the slab, as most of those starts put it in a ready hole in the layer. Its state is only the lowest that stayed whole.", "On PET-MAD 23 of 112 starts of Pt(CH3)2(CO)2* on the clean face broke up, so it may split as it lands. Its state is only the lowest that stayed whole."]}, "run_times": ["a search for a fragment's layers with the learned potential PET-MAD (133 atoms): 5,691 s on 16 vCPUs (AMD EPYC).", "anneals by molecular dynamics, and relaxations with a learned potential, and not DFT (100 atoms): 104 s on one shared H100.", "relaxations with a learned potential, and not DFT (100 atoms): 1 s on one shared H100.", "rev-vdW-DF2 relaxation of a slab in our DFT code, 4 runs (100 atoms): 81 to 150 s each on 16 vCPUs (AMD EPYC).", "rev-vdW-DF2 single point on a slab in our DFT code, with a search for lower electronic states, 4 runs (100 to 113 atoms): 39 to 433 s each on 16 vCPUs (AMD EPYC, Intel Xeon).", "a search for a fragment's poses with the learned potential PET-MAD (109 atoms): 2,418 s on 16 vCPUs (Intel Xeon).", "a search for a step's saddles with the learned potential PET-MAD, 2 runs (109 to 113 atoms): 1,715 to 2,149 s each on 16 vCPUs (AMD EPYC, Intel Xeon).", "a search for a fragment's poses among spectators with the learned potential PET-MAD (113 atoms): 786 s on 16 vCPUs (Intel Xeon).", "rev-vdW-DF2 search for a saddle and its ends in our DFT code, with the learned potential PET-MAD choosing the steps (113 atoms): 2,148 s on 16 vCPUs (Intel Xeon).", "r²SCAN+rVV10 single point on a slab in our DFT code, with a search for lower electronic states, 2 runs (100 to 113 atoms): 134 to 139 s each on 16 vCPUs (AMD EPYC).", "optB88-vdW single point on a slab in our DFT code, with a search for lower electronic states, 2 runs (100 to 113 atoms): 55 s each on 16 vCPUs (AMD EPYC).", "RPBE single point on a slab in our DFT code, with a search for lower electronic states, 2 runs (100 to 113 atoms): 44 to 65 s each on 16 vCPUs (Intel Xeon).", "rev-vdW-DF2 force constants of an adsorbate by finite differences in our DFT code, 3 runs (113 atoms): 530 to 1,072 s each on 16 vCPUs (AMD EPYC, Intel Xeon)."]}